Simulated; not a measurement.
{"formula": "NaGdMo2O8", "space_group": "I-4", "property": "refractive index and optical absorption", "method": {"name": "r²SCAN by independent particles, moved to HSE06's gap, without excitons, local fields, phonons or spin–orbit coupling", "program": "dft", "known_error": "We have no test on magnets, and in our tests on 54 other crystals with direct gaps over 1.2 eV, it missed the refractive index measured below the gap by 3% on average."}, "notes": ["In a magnet one shift for all transitions is crude, and those within an ion's own shell, which colour many such crystals, are missing. r²SCAN misplaces the f levels of Gd, so the transitions from or to them are unreliable.", "The onsets share the error of HSE06's gap. In our tests on 35 oxides of early transition metals to which it gave over 4 eV, HSE06's gap was always wider than the measured one, mostly an edge of absorption, by 1.0 eV on average.", "The remaining notes are on the crystal's structure and ground state.", "In a wide-gap oxide of Ti, V, Nb, Ta, Mo or W, the gap in r²SCAN is typically 0 to 15% below the measured edge of absorption, by our tests.", "r²SCAN can choose the wrong magnetic order, or give one to a crystal that really has none."], "caution": "The crystal's structure or ground state is in some doubt; see the notes after the results.", "structure": {"cell": {"a": 5.221, "c": 11.332}, "sites": [["Na", "2a", 0, 0, 0], ["Gd", "2c", 0, 0.5, 0.25], ["Mo", "2b", 0, 0, 0.5], ["Mo", "2d", 0, 0.5, 0.75], ["O", "8g", 0.1452, 0.2411, 0.4119], ["O", "8g", 0.1579, 0.7431, 0.832]], "relaxed_in": "r²SCAN", "starting_structure": "a calculated one from the Open Quantum Materials Database"}, "values": {"refractive_index_at_long_wavelengths": 2.1, "electronic_permittivity": 4.4, "refractive_index_at_589_nm": 2.15, "refractive_index_at_589_nm_by_polarisation": {"across c": 2.18, "along c": 2.11}, "birefringence_at_long_wavelengths": 0.065, "birefringence_at_589_nm": 0.07, "abbe_number": 27, "onset_of_direct_absorption_at_1_per_μm_eV": 4.86, "onset_above_band_gap_eV": 0.17, "onset_of_direct_absorption_at_10_per_μm_eV": 5.21, "direct_absorption_at_589_nm_per_μm": 0, "efficiency_of_an_ideal_solar_cell_0.5_μm_thick_by_direct_absorption_percent": 0.0}, "ground_state": {"method": "r²SCAN", "program": "dft", "energy_above_hull_meV_per_atom": 0, "magnetic_order": "ferromagnetic", "kind_of_order_is_decided_in_this_method": false}, "notes_on_the_results": {"notes": ["Every transition is moved up by 1.07 eV, which makes the least direct gap 4.73 eV, as in HSE06. The band gap in HSE06 is 4.70 eV, and without phonons nothing is absorbed between the two.", "The transition across r²SCAN's least direct gap, at Γ, is weak: its Kane energy 2|p|²/m is 0.04 eV, as a mean over polarisations (0.06 across c and 0.00 along c). That is summed over the 2 transitions within about 0.03 eV of the lowest. The first transition at that point whose mean Kane energy is 1 eV or more lies 0.85 eV higher.", "The polarisations' onsets lie close together: their spread, from where one reaches 1 per μm to where all do, is 0.01 eV.", "Up to 12 eV, the mean ε₂, smoothed by 0.1 eV, has peaks of 6.7 at 5.9 eV and 6.5 at 9.1 eV.", "The remaining notes are on the crystal's structure and ground state.", "The magnetic order is undecided, since the lowest states are too close to rank with confidence.", "The gap depends on the order: in r²SCAN and on the same k-points, another state, with opposed spins and no net moment, has a gap that is 0.06 eV wider."]}, "run_times": {"this_property": ["HSE06 single point with band energies (12 atoms, 32 k-points, bands at 5 k-points, spin-polarised): 16 s on 16 vCPUs (AMD EPYC).", "r²SCAN single point with independent-particle optics (12 atoms, 256 k-points, 112 bands, k·p interpolation between the k-points, spin-polarised): 3.0 min on 4 vCPUs (AMD EPYC).", "r²SCAN single point with independent-particle optics (12 atoms, 256 k-points, 1 k-point for the optics, 43 empty bands, spin-polarised): 1.9 min on 4 vCPUs (AMD EPYC).", "Together these used 24 vCPU-minutes."]}}